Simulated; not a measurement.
{"material": "amorphous SiO₂/largely crystalline HfO₂ with an oxide layer of 75% Pb and 25% Ce", "family": "dipole layers between amorphous silica and largely crystalline hafnia", "design": {"dopant": "Pb", "codopant": "Ce", "share": 25}, "added_cations_1e14_per_cm2": {"Ce": 1.81, "Pb": 5.44}, "method": "Learned potentials made this structure. NEP89 quenched the two films, and PET-MAD relaxed them, and then, with every mass set to 25 u, melted the middle of the stack at 5000 K, held it at 3200 K for 4.5 ps, cooled it to 1400 K in 9 ps and then to 100 K, and relaxed it. r²SCAN at 500 eV (PAW, Γ point, dipole correction) then relaxed it for up to 12 steps, towards 0.12 eV/Å. Atoms tagged 0 stayed where the potentials put them, and those tagged 2 moved as one body. The undoped stacks' and crystalline oxides' values were calculated beforehand in the DFT code, with the same PAW files. A threshold shift is the vacuum step of a blank, which is the same stack with a layer of HfO₂, less this stack's.", "check_against_measurements": "This method missed its check: for six elements, differences between mean shifts were 0.32 V off, where 0.25 was allowed and predicting no change gives 0.44. That supports a large change's direction, and not its size. The other quantities are unchecked. No measured shift was compared for Ce. No measured shift was compared for Pb.", "limits": "There is no silicon channel, gate metal or fixed charge, and the layer was put at the interface by hand. The potentials have no explicit long-range electrostatics. PET-MAD's energies favour large dipoles more than r²SCAN's do, so it probably exaggerates differences between layers. The slab's free faces can set its gap. The melt's height is fixed by an assumed volume for each oxide, which the added thickness mostly repeats.", "note": "This is one small glass. Its step scatters from glass to glass by 0.6 to 1.2 V, depending on the layer, so only the mean of many is a prediction. A state's shares are as the DFT code divides it among the atoms, and another division would give other shares.", "zero_of_the_shifts": "The blank only adds HfO₂ to HfO₂, which should shift nothing, yet its vacuum step lies 0.26 ± 0.05 V from that of the stack with no layer, for an unknown cause. So the zero of these shifts is unsure by about that much, and those from the blank were mostly more negative than the measured ones.", "threshold_shift_of_all_cells_V": {"mean": -0.707, "standard_error": 0.065, "cells": 122, "mean_from_the_stack_with_no_layer": -0.448}, "r2SCAN": {"vacuum_step_hafnia_less_silica_eV": -1.718, "slab_gap_eV": 1.236, "highest_filled_state_shares": {"O": 0.82, "Si": 0.04, "Hf": 0.0, "Pb": 0.14, "Ce": 0.0}, "lowest_empty_state_shares": {"O": 0.04, "Si": 0.0, "Hf": 0.0, "Pb": 0.0, "Ce": 0.96}, "threshold_shift_V": 0.133, "largest_force_left_eV_per_angstrom": 0.254, "dopants": {"Ce": {"effective_coordination_number": 5.85, "oxygen_bond_angstrom": 2.287, "share_of_its_oxygens_on_Si": 0.43, "share_of_its_oxygens_on_Hf": 0.64}, "Pb": {"effective_coordination_number": 3.77, "oxygen_bond_angstrom": 2.398, "share_of_its_oxygens_on_Si": 0.56, "share_of_its_oxygens_on_Hf": 0.5}}, "Si_O_Si_bridges": 40, "oxygens_on_one_Si": 16, "O_O_bonds": 0}, "structure_from_the_learned_potentials": {"cell_angstrom": [10.5, 10.5, 30.0], "elements": "O O Si O O O O Si O O O Si O O O Si O Si Si O O O O O O O Si O Si Si O O O Si O O Si O Si O Si O O O O Si O O Si O Si O O O O Si O O Si O O Si Si O O Si Si O Si Si O O O Hf O Hf O Hf Hf Hf Hf Hf O O O O O Hf O O O O O O O Hf O Hf O Hf O Hf O O Hf O Hf O Hf O O O Hf O O O O Hf O O O O O Hf O Hf Hf O O O Hf O Hf O O O O Hf O Hf O O O O O Pb Pb O O O Pb O Pb Ce O O O Pb Ce Pb O O", "tags": "011101100111100111110100110110010101000001100110000011000111101100001101111222121222221211121211222122211122121111222122121211211211111122222121111111111111111111", "positions_angstrom": [[8.967, 6.445, 8.428], [5.838, 2.173, 19.613], [3.2, 3.75, 11.786], [4.948, 6.79, 9.943], [9.405, 0.626, 8.314], [8.71, 6.053, 13.019], [7.421, 3.805, 12.003], [9.169, 3.607, 6.56], [5.308, 5.463, 5.601], [7.674, 9.775, 16.904], [9.601, 10.306, 14.633], [9.215, 8.994, 10.9], [4.312, 7.908, 12.05], [7.286, 8.563, 8.192], [1.901, 3.538, 7.841], [3.741, 0.863, 16.279], [8.867, 2.403, 10.338], [2.084, 4.376, 9.206], [9.71, 1.069, 9.874], [3.018, 9.375, 9.992], [4.008, 9.13, 7.681], [3.699, 4.629, 9.246], [6.119, 5.39, 8.033], [0.86, 5.498, 9.102], [4.254, 2.693, 11.13], [7.143, 10.17, 14.089], [3.455, 10.267, 8.677], [9.929, 8.599, 12.264], [3.476, 9.263, 11.567], [6.698, 5.622, 6.482], [3.082, 10.198, 5.519], [0.702, 1.106, 10.414], [2.336, 0.606, 7.853], [8.316, 0.802, 14.25], [7.866, 4.524, 6.134], [4.369, 0.115, 11.783], [9.377, 0.523, 6.688], [7.292, 7.122, 6.126], [1.704, 3.716, 6.239], [3.676, 7.601, 5.386], [1.979, 0.696, 6.258], [2.167, 9.235, 12.516], [6.454, 6.105, 11.865], [3.804, 6.419, 7.565], [4.608, 0.813, 9.199], [7.803, 2.301, 11.558], [6.5, 1.478, 11.06], [8.884, 2.026, 6.235], [8.414, 7.812, 9.103], [9.402, 3.874, 8.145], [4.685, 5.792, 8.756], [0.396, 0.261, 6.11], [1.924, 3.833, 10.713], [3.909, 5.258, 11.959], [2.661, 4.949, 5.676], [9.754, 5.168, 9.05], [0.123, 4.007, 5.877], [9.024, 5.215, 10.55], [6.446, 6.852, 16.034], [6.039, 7.875, 17.285], [7.902, 7.981, 10.657], [7.172, 8.71, 6.558], [7.922, 5.331, 11.808], [2.537, 3.186, 13.109], [8.358, 9.813, 6.189], [4.127, 9.036, 6.064], [3.829, 6.07, 5.983], [2.122, 2.226, 5.682], [4.926, 6.481, 11.536], [4.933, 1.28, 10.769], [5.762, 9.239, 5.892], [9.861, 8.569, 9.451], [8.771, 2.159, 19.74], [6.022, 9.757, 15.79], [2.44, 0.713, 15.352], [3.86, 9.353, 23.08], [0.359, 5.472, 24.56], [2.108, 1.517, 24.183], [4.155, 8.236, 18.592], [7.356, 4.109, 23.09], [5.436, 5.668, 20.385], [2.109, 6.769, 24.188], [9.099, 5.519, 22.608], [7.361, 7.917, 24.614], [9.096, 0.268, 22.596], [0.358, 7.915, 24.61], [3.954, 9.513, 21.006], [0.358, 4.106, 23.085], [7.393, 9.92, 20.753], [3.61, 1.939, 17.505], [0.01, 7.28, 14.567], [5.611, 8.239, 22.799], [6.203, 7.919, 14.798], [2.107, 5.518, 22.604], [0.705, 1.394, 20.166], [9.528, 0.356, 16.731], [7.356, 2.664, 24.612], [7.358, 9.355, 23.08], [9.105, 2.993, 22.796], [9.18, 5.652, 20.368], [9.108, 8.239, 22.796], [0.357, 9.354, 23.081], [7.353, 0.222, 24.554], [5.93, 7.47, 19.751], [7.336, 8.771, 18.808], [0.346, 9.517, 20.973], [9.104, 1.518, 24.182], [5.607, 2.992, 22.798], [2.15, 10.483, 20.503], [5.61, 5.521, 22.606], [5.564, 9.889, 18.835], [2.375, 9.248, 18.953], [0.132, 3.012, 19.079], [5.19, 1.067, 15.559], [3.86, 0.219, 24.553], [2.11, 2.989, 22.793], [0.359, 2.662, 24.605], [9.317, 0.435, 20.501], [5.606, 0.269, 22.594], [3.859, 7.914, 24.61], [7.302, 4.846, 20.77], [2.109, 8.239, 22.796], [0.54, 6.689, 20.324], [5.61, 6.768, 24.192], [9.341, 4.565, 18.703], [3.945, 2.972, 19.164], [5.606, 1.515, 24.183], [9.203, 9.949, 18.76], [0.444, 9.45, 16.813], [0.35, 0.222, 24.553], [5.443, 0.43, 20.497], [0.461, 6.563, 17.37], [2.072, 5.421, 20.49], [2.055, 3.964, 19.016], [3.871, 4.287, 20.985], [5.653, 5.492, 15.949], [7.355, 5.472, 24.57], [9.107, 6.769, 24.192], [3.855, 2.661, 24.612], [3.858, 4.106, 23.087], [2.105, 0.266, 22.6], [0.259, 4.236, 20.966], [3.858, 5.471, 24.562], [8.648, 7.322, 19.336], [10.399, 2.001, 17.421], [2.117, 8.948, 15.375], [7.306, 3.207, 18.201], [3.514, 6.695, 19.946], [8.823, 0.012, 10.809], [8.271, 1.645, 15.625], [1.099, 7.118, 12.513], [8.081, 6.701, 15.998], [3.599, 5.137, 16.497], [0.365, 8.128, 18.581], [3.56, 1.451, 20.417], [8.491, 1.674, 12.911], [4.06, 9.737, 16.735], [1.229, 1.293, 12.712], [8.609, 8.018, 14.087], [9.928, 5.35, 15.898], [3.342, 7.162, 17.19], [5.107, 4.611, 18.675]]}, "structure_after_r2SCAN": {"cell_angstrom": [10.5, 10.5, 30.0], "elements": "O O Si O O O O Si O O O Si O O O Si O Si Si O O O O O O O Si O Si Si O O O Si O O Si O Si O Si O O O O Si O O Si O Si O O O O Si O O Si O O Si Si O O Si Si O Si Si O O O Hf O Hf O Hf Hf Hf Hf Hf O O O O O Hf O O O O O O O Hf O Hf O Hf O Hf O O Hf O Hf O Hf O O O Hf O O O O Hf O O O O O Hf O Hf Hf O O O Hf O Hf O O O O Hf O Hf O O O O O Pb Pb O O O Pb O Pb Ce O O O Pb Ce Pb O O", "tags": "011101100111100111110100110110010101000001100110000011000111101100001101111222121222221211121211222122211122121111222122121211211211111122222121111111111111111111", "positions_angstrom": [[8.967, 6.445, 8.428], [6.435, 1.446, 19.108], [3.213, 3.777, 11.832], [4.953, 6.791, 9.941], [9.405, 0.626, 8.314], [8.847, 5.926, 13.003], [7.52, 3.722, 12.071], [9.169, 3.607, 6.56], [5.308, 5.463, 5.601], [8.327, 8.994, 16.508], [10.098, 10.302, 14.311], [9.169, 8.945, 10.927], [4.542, 7.933, 12.058], [7.286, 8.563, 8.192], [1.901, 3.538, 7.841], [4.189, 0.155, 15.939], [8.924, 2.338, 10.389], [2.092, 4.37, 9.21], [9.734, 0.994, 9.895], [3.088, 9.326, 9.984], [4.008, 9.13, 7.681], [3.705, 4.625, 9.246], [6.119, 5.39, 8.033], [0.86, 5.498, 9.102], [4.236, 2.692, 11.159], [7.673, 9.718, 13.961], [3.455, 10.267, 8.677], [10.02, 8.483, 12.182], [3.607, 9.207, 11.534], [6.698, 5.622, 6.482], [3.082, 10.198, 5.519], [0.721, 0.952, 10.444], [2.336, 0.606, 7.853], [8.613, 0.524, 14.17], [7.866, 4.524, 6.134], [4.357, 0.135, 11.778], [9.377, 0.523, 6.688], [7.292, 7.122, 6.126], [1.704, 3.716, 6.239], [3.676, 7.601, 5.386], [1.979, 0.696, 6.258], [2.275, 9.031, 12.442], [6.537, 5.986, 11.785], [3.804, 6.419, 7.565], [4.608, 0.813, 9.199], [7.85, 2.22, 11.599], [6.51, 1.478, 11.061], [8.884, 2.026, 6.235], [8.414, 7.812, 9.103], [9.402, 3.874, 8.145], [4.685, 5.792, 8.756], [0.396, 0.261, 6.11], [1.942, 3.862, 10.738], [3.947, 5.296, 11.961], [2.661, 4.949, 5.676], [9.754, 5.168, 9.05], [0.123, 4.007, 5.877], [9.068, 5.17, 10.546], [7.071, 6.223, 15.651], [6.567, 7.168, 16.935], [7.873, 7.95, 10.647], [7.172, 8.71, 6.558], [8.001, 5.243, 11.826], [2.566, 3.289, 13.191], [8.358, 9.813, 6.189], [4.127, 9.036, 6.064], [3.829, 6.07, 5.983], [2.122, 2.226, 5.682], [5.037, 6.461, 11.524], [4.94, 1.298, 10.764], [5.762, 9.239, 5.892], [9.848, 8.568, 9.47], [9.402, 1.334, 19.056], [6.52, 9.132, 15.624], [2.909, 0.001, 14.982], [4.466, 8.642, 22.63], [0.964, 4.761, 24.11], [2.713, 0.806, 23.733], [4.708, 7.551, 18.232], [7.961, 3.398, 22.64], [6.048, 4.964, 19.95], [2.714, 6.058, 23.738], [9.704, 4.809, 22.158], [7.966, 7.206, 24.164], [9.702, -0.442, 22.146], [0.964, 7.204, 24.16], [4.55, 8.785, 20.504], [0.963, 3.395, 22.635], [8.011, 9.206, 20.286], [4.033, 1.204, 17.172], [0.676, 6.676, 13.942], [6.217, 7.528, 22.349], [6.849, 7.408, 14.515], [2.713, 4.808, 22.154], [1.31, 0.715, 19.764], [10.11, -0.213, 16.45], [7.961, 1.953, 24.162], [7.963, 8.644, 22.63], [9.71, 2.282, 22.346], [9.801, 4.924, 19.913], [9.713, 7.528, 22.346], [0.962, 8.643, 22.631], [7.958, -0.489, 24.104], [6.565, 6.778, 19.373], [7.963, 8.016, 18.416], [0.955, 8.817, 20.563], [9.709, 0.808, 23.732], [6.212, 2.282, 22.348], [2.726, 9.769, 20.043], [6.215, 4.81, 22.156], [6.196, 9.217, 18.326], [2.848, 8.529, 18.48], [0.782, 2.314, 18.608], [5.648, 0.414, 15.266], [4.465, -0.492, 24.103], [2.715, 2.279, 22.343], [0.964, 1.952, 24.155], [9.951, -0.294, 20.036], [6.211, -0.441, 22.144], [4.464, 7.203, 24.16], [7.918, 4.12, 20.332], [2.714, 7.529, 22.346], [1.181, 5.955, 19.707], [6.215, 6.057, 23.742], [9.991, 3.843, 18.283], [4.549, 2.264, 18.759], [6.212, 0.804, 23.733], [9.934, 9.175, 18.325], [0.647, 8.601, 16.011], [0.956, -0.489, 24.102], [6.046, -0.275, 20.019], [1.06, 5.754, 16.641], [2.694, 4.72, 20.053], [2.675, 3.292, 18.587], [4.486, 3.563, 20.552], [6.296, 4.866, 15.464], [7.96, 4.762, 24.12], [9.712, 6.059, 23.742], [4.46, 1.951, 24.162], [4.464, 3.395, 22.637], [2.711, -0.444, 22.15], [0.877, 3.534, 20.534], [4.464, 4.761, 24.112], [9.285, 6.577, 18.869], [11.257, 1.299, 16.941], [2.682, 8.232, 14.811], [7.887, 2.618, 17.652], [4.15, 6.012, 19.619], [8.798, -0.025, 10.844], [8.591, 1.098, 15.703], [1.2, 6.972, 11.757], [8.712, 6.119, 15.771], [4.218, 4.448, 16.059], [0.962, 7.274, 17.897], [4.174, 0.736, 20.011], [8.489, 1.584, 12.98], [4.529, 9.041, 16.4], [1.468, 1.034, 12.718], [9.298, 7.78, 14.212], [10.514, 4.717, 15.001], [3.859, 6.422, 16.911], [5.669, 3.935, 18.243]]}, "run_times": ["melt and quench of 2 cells with the learned potential PET-MAD, 64 runs (162 atoms): 2,190 to 7,304 s each on 4 vCPUs (AMD EPYC, Intel Xeon).", "r²SCAN relaxation, 128 runs (162 atoms): 320 to 14,587 s each on 16 vCPUs (AMD EPYC, Intel Xeon).", "HSE06 single point, 3 runs (162 atoms): 591 to 923 s each on 16 vCPUs (AMD EPYC)."]}